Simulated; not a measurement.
{"formula": "TlCl", "space_group": "Pm-3m", "property": "the optical frequencies, with the atoms that move in each", "method": {"name": "lattice dynamics at Γ, starting from the crystal as relaxed in r²SCAN+D4", "program": "our DFT code", "run_in": "r²SCAN+D4", "as_run": ["Our DFT code calculated the vibrations at Γ from displacements in r²SCAN+D4, for the relaxed crystal."], "in_general": "The harmonic frequencies at the zone centre of the primitive cell are calculated in the ground state's own method and magnetic order, for a metal or an insulator. They leave out the longitudinal shift, anharmonicity and the rest of the zone, so they can't show that a crystal is stable. Against 15 or more crystals' measurements, r²SCAN's and HSE06's highest frequency was typically 2 or 3% off, more if soft. Our DFT code gives the force constants, or VASP the forces on displaced atoms, from which our own scripts take them. The scripts impose the crystal's symmetry and the acoustic sum rule, and find the modes."}, "notes": ["Our DFT code calculated the vibrations at Γ from displacements in r²SCAN+D4, for the relaxed crystal."], "structure": {"cell": {"a": 3.83}, "sites": [["Tl", "1a", 0, 0, 0], ["Cl", "1b", 0.5, 0.5, 0.5]], "relaxed_in": "r²SCAN+D4", "starting_structure": "a measured one from the Crystallography Open Database"}, "values": {"lowest_optical_vibration_at_Γ_in_cm⁻¹": 49, "highest_vibration_at_Γ_without_the_longitudinal_shift_in_cm⁻¹": 49}, "notes_on_the_results": {"notes": ["Optical vibrations at Γ in cm⁻¹: 49 (×3). Its kinetic energy is 85% Cl and 15% Tl. In a polar crystal these are the transverse frequencies.", "Each element's frequency in cm⁻¹, if one of its atoms moved in every primitive cell, all in step, with the other atoms held, as a root mean square over sites and directions: Tl 19 and Cl 46. That leaves out the forces between an atom and its own copies, the nearest 3.8 Å away, so an atom that moved alone could be far faster. The root mean square of all the frequencies at Γ, with the three acoustic ones as zero, is 35 cm⁻¹."]}, "run_times": {"this_calculation": ["Our DFT code, r²SCAN+D4 finite-difference Γ-point phonons with their ground state (2 atoms, 256 k-points): 24 s on 4 vCPUs (Intel Xeon)."]}}